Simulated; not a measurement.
{"formula": "Ca4YO(BO3)3", "space_group": "Cm", "property": "lattice thermal conductivity", "of": {"temperature_K": 600}, "method": {"name": "the phonons' Boltzmann equation with three-phonon, four-phonon and isotope scattering, and wave-like tunnelling between branches, on forces from r²SCAN", "program": "The DFT code, phono3py 4.13 and FourPhonon 1.3, with our own scripts for the force constants", "known_error": "In our tests near 300 K, some in PBEsol, crystals that were too anharmonic for this method or had imaginary modes came out at 0.3 to 4 times the measured value."}, "notes": ["The crystal is taken as perfectly ordered, and any mixing of its elements on one kind of site, as in a solid solution, would usually lower the conductivity, and greatly if their masses differ widely.", "An element's sites are numbered in the order in which the structure lists them.", "Wavevectors q are in the reciprocal axes of the conventional cell. After ≡ comes the shortest equivalent one.", "The remaining notes are on the crystal's structure and ground state.", "The gap in r²SCAN is typically 20 to 30% too narrow, by our tests."], "caution": "Some of these results are doubtful; see the notes after them.", "values": {"conductivity_W_per_m_K": null}, "structure": {"cell": {"a": 8.056, "b": 15.989, "c": 3.524, "beta": 101.22}, "sites": [["Ca", "4b", 0, 0.1121, 0], ["Ca", "4b", 0.1206, 0.317, 0.326], ["Y", "2a", 0.3615, 0, 0.6756], ["B", "2a", 0.7316, 0, 0.3722], ["B", "4b", 0.3081, 0.194, 0.7538], ["O", "2a", 0.1898, 0, 0.0958], ["O", "2a", 0.557, 0, 0.2762], ["O", "4b", 0.1494, 0.1729, 0.5569], ["O", "4b", 0.3179, 0.4254, 0.4201], ["O", "4b", 0.3297, 0.2684, 0.9514], ["O", "4b", 0.4442, 0.1411, 0.7492]], "relaxed_in": "r²SCAN", "starting_structure": "a calculated one from the Materials Project"}, "ground_state": {"method": "r²SCAN", "program": "dft", "energy_above_hull_meV_per_atom": 2, "magnetic_order": "none"}, "notes_on_the_results": {"notes": ["The conductivity isn't settled, since at 600 K the calculated widths of its phonons are on average 12.8% of their frequencies, and we trust this perturbation theory only up to 8%. Without four-phonon scattering, whose calculated rates are unsure once they are so high, the mean width would be 6.4%. The fitted force constants give no imaginary phonon.", "The solution itself came to 1.29 W/(m K), as a mean over directions. That and the figures below may be far off, and count as no values. In our tests, crystals that were too anharmonic mostly came out at 0.4 to 0.9 times their measured conductivities, but CuI at 4 times. The force constants were fitted to the forces in 142 randomly displaced supercells, with Born charges found by perturbation theory with r²SCAN.", "By direction, the solution came to 1.29 W/(m K) along a, 1.24 along b and 1.33 along c, and its principal values are 1.24, 1.27 and 1.36. The lowest lies along b.", "The heat capacity is 2.92 MJ/(m³ K). In displacements as large as classical thermal motion's, the cubic forces are 20% of the harmonic ones. The strongest bonds set that figure, which says little of a loosely held atom. Over all the modes, most of which carry little heat, the phonons' widths are on average 12.8% of their frequencies, and would be 6.4% without four-phonon scattering. Four-phonon collisions make 39% of the scattering of those that carry the heat.", "Half of the heat is carried by phonons below 90 cm⁻¹, and nine tenths below 400, in a spectrum that reaches 1362 and whose widest gap runs from 952 to 1231. Half is carried by free paths of over 1.1 nm, in modes that hold 1.3% of the heat capacity. Half is carried by phonons that are faster than 2.8 km/s, and half by those that live longer than 0.40 ps. These medians follow whichever modes still carry the heat, so more scattering can raise them.", "By frequency, in steps of 50 cm⁻¹ from zero, the shares of the heat are 28, 25, 12, 9, 8, 4, 2, 2, 4 and 2%, with 5% above 500. By branch, counted from the lowest at each wavevector, the first 6 carry 14, 22, 9, 10, 3 and 3%, and the other 48 together 39%.", "These are the 8 modes with the largest shares of the heat on this mesh of 390 wavevectors, each with its number of equivalent wavevectors, its frequency, speed and lifetime, and their joint share: branch 2 at q = (0, 0, 1/13), ×2, 29 cm⁻¹, 3.9 km/s, 6.5 ps, 3.4%; branch 2 at q = (0, 1/3, 1/13), ×4, 40 cm⁻¹, 3.8 km/s, 3.8 ps, 3.1%; branch 3 at q = (0, 1/3, 0), ×2, 51 cm⁻¹, 7.0 km/s, 2.0 ps, 3.1%; branch 1 at q = (0, 1/3, 0), ×2, 20 cm⁻¹, 2.8 km/s, 12 ps, 3.0%; branch 4 at q = (1/5, 0, 0), ×2, 63 cm⁻¹, 7.1 km/s, 1.2 ps, 2.6%; branch 2 at q = (1/5, 0, 0), ×2, 32 cm⁻¹, 3.7 km/s, 4.7 ps, 2.5%; branch 2 at q = (1/5, 1/3, −1/13), ×4, 49 cm⁻¹, 3.8 km/s, 2.0 ps, 1.8%; branch 4 at q = (0, 1/3, 1/13), ×4, 68 cm⁻¹, 5.7 km/s, 0.92 ps, 1.8%. The modes nearest Γ also stand for the longer waves that the mesh misses, so their shares, and those of the lowest frequencies, depend on the mesh. The four-phonon rates are sampled at random, so the lifetime and share of a mode that is scattered mostly that way can be far off.", "It would be 40% higher without four-phonon scattering, 3% higher with one isotope of each element, and the same by relaxation times, which treat every collision as resisting the flow. Tunnelling between modes gives 62% of it, or 0.80 W/(m K), which is left out of the shares of the heat above. Our own correction for the longest sound waves, which phono3py's mesh samples poorly, gives 5% of the conductivity. In grains of 100 nm, whose walls scatter every phonon, it is 1.26 W/(m K), or 98% as much. That includes 0.80 W/(m K) of tunnelling, which was calculated again with the walls' scattering added to the modes' widths. Of the heat in those grains, tunnelling aside, half is carried below 100 cm⁻¹ and nine tenths below 409, and the lowest three branches carry 43%. With tunnelling, the conductivity within such a grain is 1.26 W/(m K) along a, 1.22 along b and 1.30 along c. Tunnelling isn't calculated again for the mean values without four-phonon scattering and with one isotope of each element, but is held at 0.80 W/(m K).", "By the fitted force constants, the lowest optical mode at Γ is 62 cm⁻¹, with 53% of its kinetic energy on O (15% on O5 and 15% on O3), 30% on Ca (22% on Ca2) and 17% on Y; and the lowest mode of the waves that double the cell, at the zone-boundary point q = (1, 0, 0) ≡ (0, 1, 0), is 48 cm⁻¹, moving the atoms mostly along c, with 48% of its kinetic energy on Ca (31% on Ca1 and 16% on Ca2) and 46% on O (17% on O4 and 13% on O5). A mode can be low because its atoms are heavy, so these shares needn't show which atom is held most loosely.", "At 600 K its phonons are strongly damped. Heat then also shifts their frequencies, which is left out, and can change the value by a third or more.", "A separate calculation of its harmonic spectrum, by frozen waves, found no imaginary mode at its own wavevectors."]}, "run_times": {"this_property": ["Drawing of randomly displaced supercells: 4 s on 4 vCPUs (AMD EPYC).", "r²SCAN single point, 132 runs: from 5 s (72 atoms, 4 k-points) to 33 s (90 atoms, 8 k-points) on 16 vCPUs, summing to 22 min.", "r²SCAN single point, 14 runs: from 15 s (54 atoms, 4 k-points) to 21 s (90 atoms, 2 k-points) on 4 vCPUs (AMD EPYC), summing to 4.5 min.", "r²SCAN DFPT permittivity and Born charges with their ground state (18 atoms, 48 k-points, further k-points of its own for the field's response): 14 s on 16 vCPUs (AMD EPYC).", "phono3py and FourPhonon, phonon Boltzmann transport with three-phonon scattering and randomly sampled four-phonon processes, after a fit of force constants to given forces (18 atoms, 390 three-phonon q-points): 16 min on 16 vCPUs (AMD EPYC).", "Together these used 10 vCPU-hours."]}}